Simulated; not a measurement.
{"formula": "NaBa3IrO6", "space_group": "R-3c", "property": "orbital make-up of the electronic states", "method": {"name": "r²SCAN, with Löwdin's projections of the states", "program": "our DFT code", "known_error": "In our tests on 61 crystals, our DFT code and VASP agreed within 0.05 eV on a centre and 1 point on a share nine times in ten, but another choice of orbitals often changes a share by 10 to 60% of itself, and typically moves a centre by 0.1 eV, or by 0.3 for an early metal's d and 0.7 for a metal's p."}, "notes": ["Our DFT code projects the states on free atoms' orbitals, made orthogonal by Löwdin's method, and our own script averages over energy, so counts and shares are approximate.", "A shell's centre is the mean energy of the middle 80% of its filled states, over all its element's atoms, and its marks are the means around their 10% and 90% points. Its count includes its share of the bonds, so a formally empty shell has one too.", "What a shell has below the lowest energy that is counted, as in the 2s bands of N, O and F, is left out, so its count can be short.", "Energies are from the valence-band top, and states are counted down to −12 eV, or −17 for Ba 5p. A shell may have gaps between its marks, so its centre is a mean and needn't be a level. Weight in a distant band can pull a mark far out, and the centre too.", "The shares of the highest filled and the lowest empty state are means over any states that are degenerate with them. Those within 0.3 eV can differ, since a flatter band nearby can outweigh that state.", "The rest of the states lies in shells that aren't named, such as most elements' outer s, or in no orbital, as between the atoms. Most metals' empty p shells aren't projected on, so their neighbours' counts and shares take in part of that weight.", "The empty d shell of Ba is projected on for the shares, and not for the counts.", "The d shell of Ba is wide enough to take in part of the neighbours' states, so its weight in the filled states can be too high.", "These states are calculated without spin–orbit coupling, which would split Ba 5p and Ir 5d.", "The remaining notes are on the crystal's structure and ground state.", "The magnetic orders were compared without spin–orbit coupling, which is strong on Ir, and can change which is lowest.", "r²SCAN can choose the wrong magnetic order, or give one to a crystal that really has none."], "caution": "The crystal's structure or ground state is in some doubt; see the notes after the results.", "structure": {"cell": {"a": 10.143, "c": 11.9}, "sites": [["Na", "6a", 0, 0, 0.25], ["Ba", "18e", 0.3562, 0, 0.25], ["Ir", "6b", 0, 0, 0], ["O", "36f", 0.0169, 0.167, 0.4008]], "relaxed_in": "r²SCAN", "starting_structure": "a measured one from the Crystallography Open Database"}, "values": {"filled_shells": {"Ba 5p": {"electrons_per_atom": 5.8, "centre_eV": -12.0, "lower_mark_eV": -12.4, "upper_mark_eV": -10.8}, "Ir 5d": {"electrons_per_atom": 6.3, "centre_eV": -4.36, "lower_mark_eV": -6.2, "upper_mark_eV": -0.4}, "O 2p": {"electrons_per_atom": 5.1, "centre_eV": -3.01, "lower_mark_eV": -5.6, "upper_mark_eV": -1.5}}, "shares_within_0.3_eV_of_the_valence_band_top_percent": {"Ir 5d": 49, "O 2p": 42, "Ba 5d": 6, "the rest": 4}, "shares_within_0.3_eV_of_the_conduction_band_bottom_percent": {"Ir 5d": 53, "O 2p": 38, "Ba 5d": 6, "the rest": 3}, "shares_of_the_highest_filled_state_percent": {"Ir 5d": 47, "O 2p": 44, "Ba 5d": 5, "the rest": 4}, "shares_of_the_lowest_empty_state_percent": {"Ir 5d": 53, "O 2p": 33, "Ba 5d": 10, "the rest": 4}}, "ground_state": {"method": "r²SCAN", "program": "our DFT code", "energy_above_hull_meV_per_atom": 0, "magnetic_order": "antiferromagnetic"}, "notes_on_the_results": {"notes": ["The highest energy at which Ba 5p holds most of the states is −11.53 eV, and the next band begins 5.15 eV above that.", "The remaining notes are on the crystal's structure and ground state.", "In its magnetic order, a distortion strains the crystal by up to 0.8% and shifts atoms by up to 0.05 Å, which is averaged out in the structure that is given.", "The ground state's band edges weren't searched for again with spin–orbit coupling, so its gap with that may be too wide.", "Without a U, the gap in r²SCAN of a compound with moments on an open d shell can be several times too narrow.", "By the formula's charges, its Ir has four 5d electrons, and in an octahedron spin–orbit coupling usually leaves such an ion with no moment (J = 0). So the real crystal may well have no moments on Ir, and no order of them. In our tests K₂OsBr₆ and Ba₂YIrO₆ kept their moments even with the coupling, though both are really non-magnetic (Warzanowski et al., doi:10.1103/PhysRevB.108.125120, 2023; and Hammerath et al., arXiv:1707.06027, 2017)."]}, "run_times": {"this_property": ["Our DFT code, r²SCAN single point with density of states, 2 runs (88 atoms, 3×3×3 k-mesh, 150-point k-mesh for the density of states, spin-polarised): 46 to 47 min each on 16 vCPUs (AMD EPYC).", "Of these, the runs added for the analysis of the shells (methods run: r²SCAN) used 12 vCPU-hours.", "Of these, the runs added for the analysis of the band edges (methods run: r²SCAN) used 12 vCPU-hours.", "A calculation may also rest on runs that weren't added for it."]}}